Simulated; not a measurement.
{"formula": "Nb3Cr3C", "space_group": "Fd-3m", "property": "shifts of the vibrations at Γ with pressure", "method": {"name": "harmonic modes at Γ, from force constants by perturbation theory in r²SCAN, in cells with 2% less and more volume, with the shape and atoms relaxed", "program": "The DFT code, with our own scripts for the modes and their slopes", "known_error": "In our only test on a metal, Sb, the slope was nearly twice the measured one, while in 14 insulators without moments, half of 62 measured slopes, all under 10 cm⁻¹ per GPa, were met within 0.4."}, "notes": ["A Grüneisen parameter is −d ln ν/d ln V, and a slope is that times the frequency over the bulk modulus, both at zero pressure and 0 K.", "In our tests, two codes' Grüneisen parameters differed by up to 0.15 for lines above 170 cm⁻¹, and mostly by up to 0.4 for those from 90 to 150, and none under 90 was compared. For a line near 90 cm⁻¹ that pressure softens fast, they were −5.9 and −4.4.", "The k-points can move a metal's low modes far: in our tests a denser mesh raised one by half in one metal, and made a large imaginary one real in another.", "The remaining notes are on the crystal's structure and ground state.", "r²SCAN puts the magnetic metals Cr, Fe and Co too low in energy beside many of their compounds, so one that has been made can seem unstable, most of all where that element is among its competing phases."], "caution": "Some of these results are doubtful; see the notes after them.", "values": {"highest_mode_slope_cm-1_per_GPa": 3.9, "highest_mode_gruneisen_parameter": 1.43, "least_gruneisen_parameter_of_modes_from_50_cm-1": 0.94, "modes": [{"frequency_cm-1": 133, "symmetry": "Eu", "allowed_in": "neither Raman nor infrared", "gruneisen_parameter": 1.0, "slope_cm-1_per_GPa": 0.5, "kinetic_energy_and_motion": "Nb 91%"}, {"frequency_cm-1": 144, "symmetry": "T1g", "allowed_in": "neither Raman nor infrared", "gruneisen_parameter": 1.3, "slope_cm-1_per_GPa": 0.7, "kinetic_energy_and_motion": "Nb 86%"}, {"frequency_cm-1": 151, "symmetry": "T1u", "allowed_in": "infrared", "gruneisen_parameter": 1.7, "slope_cm-1_per_GPa": 1.0, "kinetic_energy_and_motion": "Nb 78%, Cr 21%"}, {"frequency_cm-1": 152, "symmetry": "Eg", "allowed_in": "Raman", "gruneisen_parameter": 1.4, "slope_cm-1_per_GPa": 0.8, "kinetic_energy_and_motion": "Nb 91%"}, {"frequency_cm-1": 159, "symmetry": "T2u", "allowed_in": "neither Raman nor infrared", "gruneisen_parameter": 1.5, "slope_cm-1_per_GPa": 0.9, "kinetic_energy_and_motion": "Nb 93%"}, {"frequency_cm-1": 159, "symmetry": "T1u", "allowed_in": "infrared", "gruneisen_parameter": 1.6, "slope_cm-1_per_GPa": 1.1, "kinetic_energy_and_motion": "Cr 60%, Nb 40%"}, {"frequency_cm-1": 162, "symmetry": "T2g", "allowed_in": "Raman", "gruneisen_parameter": 1.5, "slope_cm-1_per_GPa": 0.9, "kinetic_energy_and_motion": "Nb 92%"}, {"frequency_cm-1": 178, "symmetry": "T2g", "allowed_in": "Raman", "gruneisen_parameter": 1.13, "slope_cm-1_per_GPa": 0.8, "kinetic_energy_and_motion": "Nb 64%, Cr 36%"}, {"frequency_cm-1": 188, "symmetry": "T2u", "allowed_in": "neither Raman nor infrared", "gruneisen_parameter": 1.16, "slope_cm-1_per_GPa": 0.9, "kinetic_energy_and_motion": "Cr 98%"}, {"frequency_cm-1": 192, "symmetry": "A2u", "allowed_in": "neither Raman nor infrared", "gruneisen_parameter": 1.42, "slope_cm-1_per_GPa": 1.1, "kinetic_energy_and_motion": "Nb 82%, Cr 17%"}, {"frequency_cm-1": 195, "symmetry": "T1u", "allowed_in": "infrared", "gruneisen_parameter": 0.94, "slope_cm-1_per_GPa": 0.7, "kinetic_energy_and_motion": "Nb 55%, Cr 40%"}, {"frequency_cm-1": 200, "symmetry": "T1g", "allowed_in": "neither Raman nor infrared", "gruneisen_parameter": 1.79, "slope_cm-1_per_GPa": 1.4, "kinetic_energy_and_motion": "Cr 53%, Nb 47%"}, {"frequency_cm-1": 219, "symmetry": "A2u", "allowed_in": "neither Raman nor infrared", "gruneisen_parameter": 2.08, "slope_cm-1_per_GPa": 1.8, "kinetic_energy_and_motion": "Cr 83%, Nb 17%"}, {"frequency_cm-1": 220, "symmetry": "T1g", "allowed_in": "neither Raman nor infrared", "gruneisen_parameter": 2.14, "slope_cm-1_per_GPa": 1.9, "kinetic_energy_and_motion": "Nb 67%, Cr 33%"}, {"frequency_cm-1": 224, "symmetry": "A1g", "allowed_in": "Raman", "gruneisen_parameter": 1.75, "slope_cm-1_per_GPa": 1.6, "kinetic_energy_and_motion": "Nb 100%"}, {"frequency_cm-1": 226, "symmetry": "T2g", "allowed_in": "Raman", "gruneisen_parameter": 2.05, "slope_cm-1_per_GPa": 1.9, "kinetic_energy_and_motion": "Cr 58%, Nb 42%"}, {"frequency_cm-1": 229, "symmetry": "Eu", "allowed_in": "neither Raman nor infrared", "gruneisen_parameter": 0.98, "slope_cm-1_per_GPa": 0.9, "kinetic_energy_and_motion": "Cr 100%"}, {"frequency_cm-1": 229, "symmetry": "T1u", "allowed_in": "infrared", "gruneisen_parameter": 1.93, "slope_cm-1_per_GPa": 1.8, "kinetic_energy_and_motion": "Cr 53%, Nb 46%"}, {"frequency_cm-1": 238, "symmetry": "T2u", "allowed_in": "neither Raman nor infrared", "gruneisen_parameter": 0.95, "slope_cm-1_per_GPa": 0.9, "kinetic_energy_and_motion": "Nb 88%"}, {"frequency_cm-1": 242, "symmetry": "Eg", "allowed_in": "Raman", "gruneisen_parameter": 1.8, "slope_cm-1_per_GPa": 1.8, "kinetic_energy_and_motion": "Cr 91%"}, {"frequency_cm-1": 267, "symmetry": "T1u", "allowed_in": "infrared", "gruneisen_parameter": 2.13, "slope_cm-1_per_GPa": 2.3, "kinetic_energy_and_motion": "Cr 91%"}, {"frequency_cm-1": 279, "symmetry": "T2u", "allowed_in": "neither Raman nor infrared", "gruneisen_parameter": 1.8, "slope_cm-1_per_GPa": 2.0, "kinetic_energy_and_motion": "Cr 91%"}, {"frequency_cm-1": 284, "symmetry": "T2g", "allowed_in": "Raman", "gruneisen_parameter": 1.49, "slope_cm-1_per_GPa": 1.7, "kinetic_energy_and_motion": "Cr 98%"}, {"frequency_cm-1": 286, "symmetry": "Eu", "allowed_in": "neither Raman nor infrared", "gruneisen_parameter": 2.0, "slope_cm-1_per_GPa": 2.3, "kinetic_energy_and_motion": "Cr 92%"}, {"frequency_cm-1": 295, "symmetry": "T1u", "allowed_in": "infrared", "gruneisen_parameter": 1.43, "slope_cm-1_per_GPa": 1.7, "kinetic_energy_and_motion": "Cr 99%"}, {"frequency_cm-1": 305, "symmetry": "T2g", "allowed_in": "Raman", "gruneisen_parameter": 1.67, "slope_cm-1_per_GPa": 2.0, "kinetic_energy_and_motion": "Nb 99%"}, {"frequency_cm-1": 334, "symmetry": "A1g", "allowed_in": "Raman", "gruneisen_parameter": 1.36, "slope_cm-1_per_GPa": 1.8, "kinetic_energy_and_motion": "Cr 100%"}, {"frequency_cm-1": 354, "symmetry": "A2u", "allowed_in": "neither Raman nor infrared", "gruneisen_parameter": 1.55, "slope_cm-1_per_GPa": 2.2, "kinetic_energy_and_motion": "Cr 100%"}, {"frequency_cm-1": 597, "symmetry": "T2u", "allowed_in": "neither Raman nor infrared", "gruneisen_parameter": 1.74, "slope_cm-1_per_GPa": 4.2, "kinetic_energy_and_motion": "C 90%; stretches Nb–C"}, {"frequency_cm-1": 601, "symmetry": "T1u", "allowed_in": "infrared", "gruneisen_parameter": 1.52, "slope_cm-1_per_GPa": 3.6, "kinetic_energy_and_motion": "C 92%; stretches Nb–C"}, {"frequency_cm-1": 624, "symmetry": "A2u", "allowed_in": "neither Raman nor infrared", "gruneisen_parameter": 1.29, "slope_cm-1_per_GPa": 3.2, "kinetic_energy_and_motion": "C 98%; stretches Nb–C"}, {"frequency_cm-1": 656, "symmetry": "T1u", "allowed_in": "infrared", "gruneisen_parameter": 1.43, "slope_cm-1_per_GPa": 3.8, "kinetic_energy_and_motion": "C 98%; stretches Nb–C"}, {"frequency_cm-1": 678, "symmetry": "Eu", "allowed_in": "neither Raman nor infrared", "gruneisen_parameter": 1.43, "slope_cm-1_per_GPa": 3.9, "kinetic_energy_and_motion": "C 99%; stretches Nb–C"}], "bulk_modulus_GPa": 250}, "structure": {"origin_choice": 2, "cell": {"a": 11.498}, "sites": [["Nb", "48f", 0.4326, 0.125, 0.125], ["Cr", "16c", 0, 0, 0], ["Cr", "32e", 0.2034, 0.2034, 0.2034], ["C", "16d", 0.5, 0.5, 0.5]], "relaxed_in": "r²SCAN", "starting_structure": "a calculated one from the Materials Project"}, "ground_state": {"method": "r²SCAN", "program": "dft", "energy_above_hull_meV_per_atom": 139, "magnetic_order": "none"}, "notes_on_the_results": {"notes": ["If it's really a metal, free electrons largely hide the infrared lines.", "A separate calculation of its harmonic spectrum, by frozen waves, found no imaginary mode at its own wavevectors."]}, "run_times": {"this_property": ["r²SCAN relaxation in a fixed cell, 3 runs (28 atoms, 6×6×6 k-mesh, 3 steps): 30 to 35 s each on 16 vCPUs (AMD EPYC), summing to 95 s.", "r²SCAN DFPT Γ-point phonons with their ground state, 3 runs (28 atoms, 6×6×6 k-mesh): 90 to 94 min each on 16 vCPUs (AMD EPYC), summing to 4.6 h.", "Together these used 74 vCPU-hours."]}}